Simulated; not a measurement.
{"formula": "GaTe", "space_group": "C2/m", "property": "relaxed structure and ground state", "method": {"name": "optB86b-vdW", "program": "VASP 6.6.1", "in_general": "The crystal is relaxed with density functional theory in VASP, a plane-wave PAW code, using optB86b-vdW, a nonlocal van der Waals functional, with spin. DFT starts from a learned potential's guess (PET-MAD or PET-OMat) where that lies near the starting structure, and from the starting structure too where the guess goes far. A few collinear magnetic orders are tried wherever a moment survives, and the relaxation keeps the starting symmetry unless such an order lowers it. All this is at 0 K, for perfectly ordered crystals, without zero-point energy, spin–orbit coupling or a Hubbard U. VASP gives the energies, forces and stresses, and our own optimiser moves the atoms and the cell, with the stress corrected for the finite cutoff.", "caveats": ["Spin–orbit coupling, which is left out, may narrow this gap. In our tests on 257 tellurides, pooled over methods from PBE and r²SCAN to hybrids and G₀W₀, it took 0.2 eV off the gap in the median, and up to 0.6."]}, "values": {"volume_Å3_per_atom": 30.5, "density_g_per_cm3": 5.37, "formation_energy_eV_per_atom": -0.327, "band_gap_eV": 0.74, "least_direct_gap_eV": 0.74, "magnetic_order": "none"}, "structure": {"cell": {"a": 17.415, "b": 4.124, "c": 10.494, "beta": 103.74}, "sites": [["Ga", "4i", 0.0634, 0, 0.0822], ["Ga", "4i", 0.259, 0, 0.7006], ["Ga", "4i", 0.3635, 0, 0.5809], ["Te", "4i", 0.0385, 0, 0.3285], ["Te", "4i", 0.3428, 0, 0.3201], ["Te", "4i", 0.3424, 0, 0.9515]], "relaxed_in": "optB86b-vdW", "starting_structure": "a measured one from the Crystallography Open Database", "before_relaxation": {"space_group": "C2/m", "cell": {"a": 17.404, "b": 4.077, "c": 10.458, "beta": 104.44}, "sites": [["Ga", "4i", 0.0632, 0, 0.0827], ["Ga", "4i", 0.2589, 0, 0.6994], ["Ga", "4i", 0.3626, 0, 0.5809], ["Te", "4i", 0.0403, 0, 0.3274], ["Te", "4i", 0.3417, 0, 0.3223], ["Te", "4i", 0.3434, 0, 0.9487]]}}, "measured": ["Measured at an unlisted temperature: a = 17.404 Å, b = 4.077 Å, c = 10.458 Å and β = 104.44° (Julien-Pouzol et al., Acta Crystallographica B 35, 2848, 1979; COD 2107252). The relaxed volume is 1.9% larger. In the measured cell, the relaxed fractional coordinates put every atom within 0.04 Å of its measured place."], "notes_on_the_results": {"notes": ["Relaxed GaTe: space group C2/m, 12 atoms in the primitive cell, 30.50 Å³ per atom, 5.37 g/cm³", "Neighbours: Ga1 has 1 Ga at 2.46 Å and 3 Te (2 at 2.71 and 1 at 2.72 Å) [GaTe₃, with angles of 99 and 111°]. Ga2 has 1 Ga at 2.44 Å and 3 Te at 2.69 Å [GaTe₃, with angles of 100 and 106°]. Ga3 has 1 Ga at 2.44 Å and 3 Te (1 at 2.67 and 2 at 2.70 Å) [GaTe₃, with angles of 100 and 106°]. Te1 has 3 Ga (2 at 2.70 and 1 at 2.72 Å). Te2 has 3 Ga (1 at 2.67 and 2 at 2.69 Å). Te3 has 3 Ga (1 at 2.69 and 2 at 2.71 Å).", "The strongest bonds, judged by their lengths, form layers, and the shortest contact between those is Te–Te at 3.87 Å.", "DFT ends in this structure both from the starting structure and from a learned potential's guess.", "Formation energy: −0.327 eV per atom, from α-Ga (space group Cmce) and trigonal Te (space group P3_121).", "Magnetism: no moments survive from a start with parallel spins.", "Band gap (optB86b-vdW): 0.74 eV, direct, at the zone-boundary point k = (1, 0, −0.5). Spin–orbit coupling, which is left out, may narrow this gap. In our tests on 257 tellurides, pooled over methods from PBE and r²SCAN to hybrids and G₀W₀, it took 0.2 eV off the gap in the median, and up to 0.6. Here k is in the reciprocal axes of the conventional cell."]}, "run_times": {"this_calculation": ["VASP, optB86b-vdW single point, 2 runs (12 atoms, 15 k-points, spin-polarised, light settings): 47 to 54 s each on 16 vCPUs.", "The learned potential PET-OMat, finite-difference Hessian to precondition DFT's relaxation, 5 runs (12 atoms): 9 to 11 s each on 4 vCPUs (AMD EPYC), summing to 50 s.", "VASP, optB86b-vdW relaxation, 5 runs (12 atoms): from 73 s (15 k-points, 3 steps) to 6.3 min (15 k-points, 8 steps) on 16 vCPUs (AMD EPYC), summing to 15 min.", "VASP, optB86b-vdW single point with band energies (12 atoms, 60 k-points, bands at 177 k-points): 5.1 min on 16 vCPUs (AMD EPYC).", "Together these used 5.9 vCPU-hours."]}}